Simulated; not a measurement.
{"formula": "Sc4Ru2PdSn", "space_group": "R-3m", "property": "Mössbauer parameters", "of": {"nucleus": "99Ru"}, "method": {"name": "r²SCAN", "program": "dft", "known_error": "In our tests its isomer shifts missed 11 measured ones by 0.06 mm/s on average, of a range of 1.9."}, "notes": ["The parameters are for atoms at rest. Velocities are for the γ ray of 89.4 keV. The coupling is eQVzz, for the excited level's tabulated quadrupole moment Q of +231 mb (Stone, IAEA, INDC(NDS)-0833, 2021).", "The isomer shift is against Ru metal, from the density at the nucleus by a straight line that is fitted to the measured shifts of 11 sites. Four of those are complex ions, which we calculated in salts of our own choice. We haven't compared this nucleus's calculated couplings with measured ones.", "Spin–orbit coupling is left out, which can move the gradients at and beside Sn. In our tests it moved some heavy elements' by next to nothing, and Bi's in Bi₂Se₃ by over half."], "values": {"sites": {"Ru": {"isomer_shift_mm_per_s": -0.08, "quadrupole_coupling_mm_per_s": -0.05, "Vzz_1e21_V_per_m2": -0.62, "asymmetry": 0, "Vzz_axis": "along c (towards a neighbouring Sc)"}}}, "structure": {"cell": {"a": 4.66, "c": 22.977}, "sites": [["Sc", "6c", 0, 0, 0.1191], ["Sc", "6c", 0, 0, 0.3707], ["Ru", "6c", 0, 0, 0.249], ["Pd", "3a", 0, 0, 0], ["Sn", "3b", 0, 0, 0.5]], "relaxed_in": "r²SCAN", "starting_structure": "a calculated one from the Alexandria database"}, "ground_state": {"method": "r²SCAN", "program": "dft", "energy_above_hull_meV_per_atom": 86, "magnetic_order": "none"}, "notes_on_the_results": {"notes": ["By Löwdin's projections, Ru's d orbitals hold 7.58 electrons, and dxy + dx²−y² − (dxz + dyz)/2 − dz² is +0.01, with z along the axis of Vzz. These counts move charge from anions to cations, so they compare only between sites with like neighbours, and to about 0.03 electron. A positive imbalance makes Vzz more positive, but uneven p orbitals, which aren't counted, often outweigh it."]}, "run_times": {"this_property": ["r²SCAN single point with electric field gradients (8 atoms, 2,916 k-points): 11 s on 16 vCPUs (AMD EPYC).", "r²SCAN single point with electric field gradients (8 atoms, 1,372 k-points): 39 s on 4 vCPUs (Intel Xeon).", "r²SCAN single point (8 atoms, 784 k-points): 29 s on 4 vCPUs (Intel Xeon).", "Together these used 7.5 vCPU-minutes."]}}